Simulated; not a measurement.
{"film": "amorphous In–Sn–Zn oxide (In:Sn:Zn = 4:1:1)", "defect": "one added H", "series": "Added H atoms in amorphous In–Sn–Zn oxide (In:Sn:Zn = 4:1:1), from site to site", "method": "Plane-wave PAW DFT in our DFT code, at the one k-point (¼, ¼, ¼) and at the film's own fixed lattice. r²SCAN found the structures, with the middle of a smooth cutoff at 330 eV in the searches and then at 540 eV. HSE06, DD-PBE0 and HISS are single points at those structures, at 510 eV. DD-PBE0 has 1/ε∞ = 0.248 of exact exchange, by the film's calculated ε∞, and HISS is a double range-separated hybrid. An even number of electrons was relaxed without spin, and then tested for a lower magnetic state in r²SCAN, but in the hybrids only at saddles with a narrow gap. \"HSE06, relaxed\" is no single point, but has each structure converged again in HSE06. At each charge DFT relaxed starting structures about the site, and for a full shell that stayed there a learned potential proposed more. The lowest form at the site was taken, which needn't be the lowest in the cell. Where hops were searched, it then settled, step by step, into any lower minimum that it reaches with its electrons kept, either over less than 0.2 eV or, if that minimum is no hop away, by a way no higher than its lowest hop. Values are for the settled form unless they say otherwise. H was searched throughout one sphere, of radius 3.5 Å about an O, so its forms lie at different places. At +1 it's a hydroxyl. At −1 it was searched as H⁻ on metal, and separately as a hydroxyl beside two electrons that metals trap within 4.2 Å of the H, and a level takes the lower of those in each method unless it says otherwise. That second search mostly began by drawing two metals together as the O between them made way, or by making room for a lone pair on any Sn, Sb or Ge. It had no learned potential, hops or settling, so how fast its form arises is unknown, and charge 0 wasn't started from it. A hop moves an O or H by over 1.5 Å to another site, or changes what an H is bonded to. It keeps any trapped electrons at every minimum and saddle on its way, and in r²SCAN has a barrier back of at least 0.15 eV. Its barrier is r²SCAN's highest saddle over the start, with no zero-point energy or correction for images. Where it has several, those within 0.1 eV of that one were tested too, and some lower ones, as where its prefactor is large. Its rate adds the waiting time over any of them that lengthens the wait by a quarter or more in some method. An untested one may still be the slowest. A rate is along that one way, and counts no time in any minimum but the start. A hop's end may fall further. A single hop may be undone, so these aren't the activation energies of diffusion. Climbing-image nudged elastic bands (NEBs) ran towards the likeliest neighbouring minima. A saddle was sought at each hump, and any that converged was relaxed down both sides, until saddles, or NEBs with no hump, joined the two ends, or a few rounds had run. The lowest hops found are given, with each sort of end in turn. Rates are from harmonic transition-state theory with quantum modes and no thermal expansion, times Skodje and Truhlar's tunnelling factor for a parabolic barrier. A prefactor is one saddle's rate divided by exp(−barrier/kT), so it includes the zero-point energy, which the barrier leaves out. Every method's rate has r²SCAN's prefactor, in which any other mode within 15 cm⁻¹ of zero counts as 15. The modes are the whole cell's, at the lower cutoff. Structures and charges are r²SCAN's. A metal counts as bonded to O and to H within 2.65 and 2.45 Å for In, 2.6 and 2.35 Å for Sn and 2.5 and 2.25 Å for Zn. A bond to O is broken or made if it passes that by 0.15 Å on both sides. Coordinates are in Å from the O, the vacant site, the H or the middle of two H.", "film's_making": "The film is modelled by 6 cubic and periodic cells of 150 atoms, with no surface and no hydrogen of their own. They're fully oxidised (In at +3, Sn at +4, Zn at +2), so no cation dopes them, and they have no carriers. A learned potential cooled each from a melt, at 30 K/ps from 1,900 to 700 K, at no pressure. Its cations began mixed at random, and cells so small can't show whether they would separate. r²SCAN relaxed the cells to zero pressure, though a cube keeps a shear stress, mostly of 1 to 2 GPa, and aged them: it put a vacancy (neutral, and +2) or a proton at each O, or a hydride beside each metal atom, relaxed, undid that and relaxed again, and kept forms that were over 0.04 eV lower with no O–O or metal–metal bond. A wider search can still find lower ones. A sputtered or ALD film isn't made so, and its structure may differ.", "known_errors": "A random sample of defects was repeated, across some tens of amorphous oxides of In or Sn with various other cations. At the same structures, 55 r²SCAN barriers differed in VASP by 0.04 eV (root mean square; 5% of their mean). Against the RPA at the same structures, 227 barriers differed by 14% of their mean in r²SCAN, 8% in HSE06, 7% in DD-PBE0 and 18% in HISS (root mean squares). On average r²SCAN's were 7% lower, and HISS's 7% higher. The following tests are of the same methods in amorphous In–Ga–Zn oxides, and not in this film. At 34 sites r²SCAN's search was repeated with twice the effort and another seed. Of their 50 lowest barriers, 37 stayed within 0.05 eV. The rest moved by a median of 24%, and three several-fold, mostly as the defect began in another form. At the full cutoff and with opposite finite differences, 12 hops' r²SCAN prefactors moved by 0.08 of a decade (root mean square; 20%), but the harmonic approximation itself wasn't tested. Converged again in cells eight times as large, in r²SCAN at the lower cutoff, 61 barriers moved by 0.10 eV (root mean square; 12% of their mean), and most where the defect rearranges the film widely. Nine more had saddles whose filled level lay over r²SCAN's conduction edge or within 0.3 eV of it, and at least four of those ionised. Even with their electrons kept at the defect, the nine fell by 25% on average (17% in HSE06 at those structures), and two by over 75%. ", "lab_check": "Nothing that this method gives for defects in this film has been checked against measurements. Against six measured amorphous oxides with Sn or Mg, HSE06's gaps were on average 31% too narrow, and HISS's and DD-PBE0's 12 and 15% off (root mean squares). What follows is of the same method in oxides of In, Ga and Zn alone. We found no measurement of single hops in a film, or of H⁻'s, so only H⁺'s long-range diffusion was tested. For H⁺ in crystalline In₂O₃, HSE06's diffusivity at 450 °C was 6 times the measured one, within our bar of 30 times, but its activation energy was 44% (0.21 eV) too high, which misses our bar of 25%. In amorphous InGaZnO₄, HSE06's diffusivity (a geometric mean of eight cells) was off from four measured ones by a factor of 12 (from the logarithms' root mean square), within the bar of 30, being about 12 times too low at 100 °C and 19 times too high at 400. Its activation energy was 54% (0.44 eV) over the slope through those four, which misses the bar of 25%, and the other methods' were 46 to 68% over. The search was widened after the first comparison, in which HSE06 had a factor of 14 and 61%. The four are from one study, by way of a later paper's figure, of films rich in H whose ratio we took to be 1:1:1, and don't lie on one line: deuterium's slope up to 200 °C is 0.89 eV, and H's from 300 °C is 1.29. In crystalline ZnO, where we set no bar as measured slopes disagree, HSE06's diffusivity at 300 °C was about 85 times two measured ones, which traps may lower. Models of films' anneals and transistors' drift that were built on like calculations have missed their tests against measurements.", "cell": {"atoms": "In40 Sn10 Zn10 O90", "side_Å": 12.41, "film's_density_g/cm³": 6.72}, "site": "cell 3, site 80, an O that was chosen at random, apart from its cell's others", "charges": [{"charge": "+1", "start": {"hydrogen_is": "a hydroxyl", "hydrogen": [{"nearest_O_Å": 0.993, "next_O_Å": 1.63, "between_those_O_Å": 2.53, "nearest_O's_metals": "Sn at 2.05 Å (6 O), In at 2.42 Å (6 O)", "Bader_charge_e": 0.61}]}, "search": "20 relaxations at neighbouring places, 36 NEBs and 44 saddles", "hops": [{"hop": "the proton moves to another O", "saddles_on_the_way": 1, "H_moves_Å": [2.61], "film's_change": {"furthest_move": "O by 0.88 Å", "move_over_0.5_Å": "1 O and 2 In", "bonds_broken": "2 In–O", "bonds_made": "3 In–O"}, "saddle": {"its_unstable_mode_moves_most": "H", "hydrogen": [{"nearest_O_Å": 0.964, "next_O_Å": 2.57, "between_those_O_Å": 2.95, "nearest_O's_metals": "Sn at 2.03 Å (6 O), In at 2.33 Å (6 O), In at 2.54 Å (6 O)", "Bader_charge_e": 0.57}], "atoms_within_3.5_Å_of_the_moving_H_xyz": "H 0.00 0.00 0.00; O -0.24 0.79 -0.49; Sn 1.47 1.79 -0.94; In -0.43 -2.44 -0.44; O -2.24 -1.21 0.33; O -0.97 1.09 2.12; O -1.06 -1.16 -2.05; In -2.31 1.01 0.56; O 0.57 -2.13 1.36; O 1.52 -1.79 -1.15; O 2.49 0.64 0.50; In 2.46 -1.45 0.88; In 0.76 -1.09 -3.08; O 1.91 0.72 -2.71; In -1.70 1.85 -2.28; O 1.01 3.22 0.57", "imaginary_wavenumber_cm⁻¹": 252}, "end": {"hydrogen_is": "a hydroxyl", "hydrogen": [{"nearest_O_Å": 1.036, "next_O_Å": 1.38, "between_those_O_Å": 2.42, "nearest_O's_metals": "In at 2.18 Å (5 O), In at 2.21 Å (6 O), In at 2.28 Å (6 O)", "Bader_charge_e": 0.62}]}, "end_over_the_start_eV": {"r²SCAN": -0.39, "HSE06": -0.45, "DD-PBE0": -0.45, "HISS": -0.51, "HSE06, relaxed": -0.44}, "barrier_eV": {"r²SCAN": 0.4, "HSE06": 0.33, "DD-PBE0": 0.33, "HISS": 0.24, "HSE06, relaxed": 0.34}, "barrier's_range_across_methods": {"eV": 0.16, "percent_of_their_mean": 48}, "zero-point_change_eV": 0.01, "rates": {"100 °C": {"prefactor_THz": 0.67, "log10_of_the_rate_per_second": {"r²SCAN": 6.5, "HSE06": 7.3, "DD-PBE0": 7.3, "HISS": 8.6, "HSE06, relaxed": 7.3}, "range_in_decades": 2.1, "H's_rate_over_D's": 1.2}, "250 °C": {"prefactor_THz": 0.78, "log10_of_the_rate_per_second": {"r²SCAN": 8.1, "HSE06": 8.7, "DD-PBE0": 8.7, "HISS": 9.6, "HSE06, relaxed": 8.7}, "range_in_decades": 1.5, "H's_rate_over_D's": 1.2}, "400 °C": {"prefactor_THz": 0.87, "log10_of_the_rate_per_second": {"r²SCAN": 9.0, "HSE06": 9.4, "DD-PBE0": 9.4, "HISS": 10.1, "HSE06, relaxed": 9.4}, "range_in_decades": 1.2, "H's_rate_over_D's": 1.2}}}, {"hop": "the proton moves to another O", "saddles_on_the_way": 2, "at_the_highest": "a rearrangement on the way", "H_moves_Å": [2.36], "film's_change": {"furthest_move": "O by 1.16 Å", "move_over_0.5_Å": "6 O and 2 In", "bonds_broken": "7 In–O, 1 Sn–O and 1 Zn–O", "bonds_made": "5 In–O and 3 Zn–O"}, "saddle": {"its_unstable_mode_moves_most": "O", "hydrogen": [{"nearest_O_Å": 1.0, "next_O_Å": 1.65, "between_those_O_Å": 2.58, "nearest_O's_metals": "Sn at 2.04 Å (6 O), In at 2.22 Å (5 O), In at 2.55 Å (6 O)", "Bader_charge_e": 0.6}], "moving_O's_metals": "In at 2.13 Å (5 O), In at 2.31 Å (7 O), In at 2.32 Å (6 O)", "atoms_within_3.5_Å_of_the_moving_O_xyz": "O 0.00 0.00 0.00; H 1.09 -1.22 -0.20; In -1.79 1.05 0.48; In 1.34 1.51 -1.11; In -0.84 -2.08 0.58; O 1.39 -2.07 -0.64; O -0.93 2.22 -1.22; In 1.72 -0.18 2.19; O 2.79 0.17 0.35; O -2.53 -0.95 0.85; O 0.74 -2.01 1.90; O 1.72 -0.12 -2.43; In 0.22 -1.65 -2.48; O 0.32 1.21 2.76; O -1.63 -2.22 -1.52; O 1.33 3.22 0.16", "imaginary_wavenumber_cm⁻¹": 54}, "end": {"hydrogen_is": "a hydroxyl", "hydrogen": [{"nearest_O_Å": 0.986, "next_O_Å": 1.73, "between_those_O_Å": 2.71, "nearest_O's_metals": "In at 2.24 Å (6 O), In at 2.26 Å (5 O), In at 2.46 Å (6 O)", "Bader_charge_e": 0.59}]}, "end_over_the_start_eV": {"r²SCAN": 0.42, "HSE06": 0.41, "DD-PBE0": 0.41, "HISS": 0.39}, "barrier_eV": {"r²SCAN": 0.76, "HSE06": 0.89, "DD-PBE0": 0.89, "HISS": 1.09, "HSE06, relaxed": 0.94}, "barrier's_range_across_methods": {"eV": 0.33, "percent_of_their_mean": 36}, "zero-point_change_eV": -0.07, "rates": {"100 °C": {"prefactor_THz": 52.0, "log10_of_the_rate_per_second": {"r²SCAN": 3.5, "HSE06": 1.6, "DD-PBE0": 1.7, "HISS": -1.0, "HSE06, relaxed": 1.0}, "range_in_decades": 4.5, "H's_rate_over_D's": 1.0}, "250 °C": {"prefactor_THz": 42.0, "log10_of_the_rate_per_second": {"r²SCAN": 6.3, "HSE06": 5.0, "DD-PBE0": 5.0, "HISS": 3.1, "HSE06, relaxed": 4.6}, "range_in_decades": 3.2, "H's_rate_over_D's": 1.0}, "400 °C": {"prefactor_THz": 38.0, "log10_of_the_rate_per_second": {"r²SCAN": 7.9, "HSE06": 6.9, "DD-PBE0": 6.9, "HISS": 5.4, "HSE06, relaxed": 6.5}, "range_in_decades": 2.5, "H's_rate_over_D's": 1.0}}, "notes": ["At the end, relaxing in HSE06 led to another structure, with a move of 0.6 Å, so that has no value."]}, {"hop": "the proton moves to another O", "saddles_on_the_way": 3, "H_moves_Å": [2.76], "film's_change": {"furthest_move": "O by 1.05 Å", "move_over_0.5_Å": "2 O, 4 In and 2 Zn", "bonds_broken": "5 In–O and 4 Zn–O", "bonds_made": "5 In–O and 4 Zn–O"}, "saddle": {"its_unstable_mode_moves_most": "H", "hydrogen": [{"nearest_O_Å": 1.112, "next_O_Å": 1.3, "between_those_O_Å": 2.4, "nearest_O's_metals": "Sn at 1.98 Å (5 O), In at 2.22 Å (6 O)", "Bader_charge_e": 0.62}], "atoms_within_3.5_Å_of_the_moving_H_xyz": "H 0.00 0.00 0.00; O -0.93 0.11 -0.60; O 1.22 -0.12 0.45; Sn -0.07 1.53 -1.68; In 0.93 -1.99 1.28; In -1.66 -1.94 -1.01; O -0.50 2.89 -0.03; O 0.07 -2.09 -2.10; O -2.45 0.75 1.51; In 2.79 1.25 0.55; O 1.89 1.96 -1.60; O -0.85 -3.00 0.66; In -1.31 2.46 1.90; O 0.54 0.49 -3.41", "imaginary_wavenumber_cm⁻¹": 165}, "end": {"hydrogen_is": "a hydroxyl", "hydrogen": [{"nearest_O_Å": 0.983, "next_O_Å": 1.9, "between_those_O_Å": 2.85, "nearest_O's_metals": "In at 2.18 Å (5 O), Sn at 2.21 Å (6 O)", "Bader_charge_e": 0.6}]}, "end_over_the_start_eV": {"r²SCAN": 0.31, "HSE06": 0.44, "DD-PBE0": 0.43, "HISS": 0.57, "HSE06, relaxed": 0.47}, "barrier_eV": {"r²SCAN": 0.93, "HSE06": 1.03, "DD-PBE0": 1.03, "HISS": 1.17, "HSE06, relaxed": 1.02}, "barrier's_range_across_methods": {"eV": 0.24, "percent_of_their_mean": 23}, "zero-point_change_eV": -0.13, "other_saddles_that_slow_it": [{"over_r²SCAN's_highest_eV": {"r²SCAN": -0.11, "HSE06": -0.15, "DD-PBE0": -0.15, "HISS": -0.22}, "imaginary_wavenumber_cm⁻¹": 101, "zero-point_change_eV": -0.04, "prefactor_THz": {"100 °C": 7.4, "250 °C": 6.9, "400 °C": 6.9}}], "rates": {"100 °C": {"prefactor_THz": 140.0, "log10_of_the_rate_per_second": {"r²SCAN": 1.3, "HSE06": 0.2, "DD-PBE0": 0.2, "HISS": -1.7, "HSE06, relaxed": 0.2}, "range_in_decades": 3.1, "H's_rate_over_D's": 1.8}, "250 °C": {"prefactor_THz": 57.0, "log10_of_the_rate_per_second": {"r²SCAN": 4.5, "HSE06": 3.8, "DD-PBE0": 3.7, "HISS": 2.4, "HSE06, relaxed": 3.8}, "range_in_decades": 2.1, "H's_rate_over_D's": 1.5}, "400 °C": {"prefactor_THz": 36.0, "log10_of_the_rate_per_second": {"r²SCAN": 6.3, "HSE06": 5.7, "DD-PBE0": 5.7, "HISS": 4.7, "HSE06, relaxed": 5.7}, "range_in_decades": 1.6, "H's_rate_over_D's": 1.3}}, "notes": ["Its rates, and H's over D's (in r²SCAN), count the other saddle given too, while the barrier and the prefactor beside them are those of r²SCAN's highest alone. A height over it is from single points at both saddles, as the search left them, with spin tested only at a narrow gap. Relaxed HSE06 takes HSE06's."]}]}, {"charge": "−1", "start": {"hydrogen_is": "H on metal", "hydrogen": [{"nearest_O_Å": 2.482, "its_metals": "In at 1.82 Å (5 O), In at 1.91 Å (4 O)", "Bader_charge_e": -0.42}]}, "search": "43 relaxations at neighbouring places, 19 NEBs and 18 saddles", "ionising": "It can give electrons to the conduction band, as it becomes a hydroxyl. In r²SCAN the lowest such way found has its top 0.54 eV over the start. That is only an upper bound, and has no rate, since the band lies well over its true edge at this k-point. That way is lower than any hop that was found at this charge, so in r²SCAN it would probably ionise first.", "hops": [{"hop": "from H on metal to a hydroxyl", "found_by": "the search from cell 3, site 130, which reached this same start", "saddles_on_the_way": 1, "H_moves_Å": [1.41], "film's_change": {"furthest_move": "In by 0.94 Å", "move_over_0.5_Å": "1 In and 1 O", "bonds_broken": "3 In–O", "bonds_made": "2 In–O and 1 Zn–O"}, "saddle": {"its_unstable_mode_moves_most": "H", "hydrogen": [{"nearest_O_Å": 1.421, "next_O_Å": 2.53, "between_those_O_Å": 3.0, "nearest_O's_metals": "Sn at 2.08 Å (6 O), In at 2.12 Å (5 O), In at 2.46 Å (5 O)", "its_metals": "In at 1.94 Å (5 O), In at 2.13 Å (4 O)", "Bader_charge_e": -0.06}], "atoms_within_3.5_Å_of_the_moving_H_xyz": "H 0.00 0.00 0.00; O 0.68 0.51 -1.14; In 0.40 -1.84 -0.47; In -0.22 -0.01 2.12; O 1.37 1.34 1.66; In 2.39 1.45 -0.30; Sn -0.63 1.47 -2.43; O 2.35 -1.79 0.53; O -2.27 0.40 -1.97; O -0.82 2.93 -0.96; O -3.01 0.80 0.73; O -1.59 -1.53 2.35; O -0.45 -1.94 -2.69; O -1.39 -3.11 -0.35; In -2.07 2.67 0.78", "imaginary_wavenumber_cm⁻¹": 1340}, "end": {"hydrogen_is": "a hydroxyl", "hydrogen": [{"nearest_O_Å": 0.982, "next_O_Å": 2.54, "between_those_O_Å": 2.91, "nearest_O's_metals": "Sn at 2.10 Å (6 O), In at 2.14 Å (5 O)", "Bader_charge_e": 0.51}], "trapped_electrons": {"of_the_highest_filled_level": "In with 3 O has 20% (and gains 0.76 e)"}}, "end_over_the_start_eV": {"r²SCAN": 0.06, "HSE06": 0.08, "DD-PBE0": 0.1, "HISS": 0.41, "HSE06, relaxed": 0.06}, "barrier_eV": {"r²SCAN": 1.02, "HSE06": 1.12, "DD-PBE0": 1.13, "HISS": 1.44, "HSE06, relaxed": 1.12}, "barrier's_range_across_methods": {"eV": 0.42, "percent_of_their_mean": 36}, "zero-point_change_eV": -0.11, "rates": {"100 °C": {"prefactor_THz": 4400.0, "log10_of_the_rate_per_second": {"HSE06": 0.6, "DD-PBE0": 0.4, "HISS": -3.8, "HSE06, relaxed": 0.6}, "range_in_decades": 4.4, "H's_rate_over_D's": 4.8}, "250 °C": {"prefactor_THz": 1100.0, "log10_of_the_rate_per_second": {"HSE06": 4.3, "DD-PBE0": 4.1, "HISS": 1.1, "HSE06, relaxed": 4.3}, "range_in_decades": 3.1, "H's_rate_over_D's": 2.4}, "400 °C": {"prefactor_THz": 630.0, "log10_of_the_rate_per_second": {"HSE06": 6.4, "DD-PBE0": 6.3, "HISS": 4.0, "HSE06, relaxed": 6.4}, "range_in_decades": 2.4, "H's_rate_over_D's": 1.9}}, "notes": ["At the saddle, in r²SCAN, the highest filled level lies over the conduction edge or within 0.3 eV of it, so in a larger cell the band may take its electrons.", "At the end, in r²SCAN and HSE06, the highest filled level lies over the conduction edge or within 0.3 eV of it, so in a larger cell the band may take its electrons."]}, {"hop": "H moves among the metals", "saddles_on_the_way": 1, "H_moves_Å": [3.14], "film's_change": {"furthest_move": "O by 1.70 Å", "move_over_0.5_Å": "1 O", "bonds_broken": "2 In–O", "bonds_made": "2 In–O"}, "saddle": {"its_unstable_mode_moves_most": "H", "hydrogen": [{"nearest_O_Å": 2.057, "its_metals": "In at 1.78 Å (5 O), In at 2.25 Å (5 O), In at 2.43 Å (6 O)", "Bader_charge_e": -0.36}], "atoms_within_3.5_Å_of_the_moving_H_xyz": "H 0.00 0.00 0.00; In -1.43 -0.64 -0.85; O 0.66 -1.63 1.07; In 0.38 2.20 -0.30; O -1.30 1.47 -1.33; In 2.10 -0.28 -1.19; O 2.00 1.25 0.74; O 0.41 -0.48 -2.70; O -0.62 2.17 1.64; Zn 1.37 0.67 2.51; O -0.71 -2.72 -1.30; O 1.85 1.75 -1.90; O 1.98 -2.56 -0.87", "imaginary_wavenumber_cm⁻¹": 199}, "end": {"hydrogen_is": "H on metal", "hydrogen": [{"nearest_O_Å": 2.183, "its_metals": "In at 1.76 Å (5 O), In at 2.36 Å (5 O)", "Bader_charge_e": -0.4}]}, "end_over_the_start_eV": {"r²SCAN": 0.2, "HSE06": 0.11, "DD-PBE0": 0.11, "HISS": 0.06, "HSE06, relaxed": 0.12}, "barrier_eV": {"r²SCAN": 1.05, "HSE06": 1.01, "DD-PBE0": 1.02, "HISS": 1.1, "HSE06, relaxed": 1.02}, "barrier's_range_across_methods": {"eV": 0.08, "percent_of_their_mean": 8}, "zero-point_change_eV": -0.01, "rates": {"100 °C": {"prefactor_THz": 5.1, "log10_of_the_rate_per_second": {"r²SCAN": -1.4, "HSE06": -1.0, "DD-PBE0": -1.0, "HISS": -2.1, "HSE06, relaxed": -1.1}, "range_in_decades": 1.1, "H's_rate_over_D's": 1.3}, "250 °C": {"prefactor_THz": 4.7, "log10_of_the_rate_per_second": {"r²SCAN": 2.6, "HSE06": 2.9, "DD-PBE0": 2.9, "HISS": 2.1, "HSE06, relaxed": 2.8}, "range_in_decades": 0.8, "H's_rate_over_D's": 1.3}, "400 °C": {"prefactor_THz": 4.5, "log10_of_the_rate_per_second": {"r²SCAN": 4.8, "HSE06": 5.1, "DD-PBE0": 5.0, "HISS": 4.5, "HSE06, relaxed": 5.0}, "range_in_decades": 0.6, "H's_rate_over_D's": 1.2}}}, {"hop": "H moves among the metals", "saddles_on_the_way": 2, "H_moves_Å": [2.79], "film's_change": {"furthest_move": "O by 1.84 Å", "move_over_0.5_Å": "1 O", "bonds_broken": "3 In–O and 1 Zn–O", "bonds_made": "2 In–O and 1 Zn–O"}, "saddle": {"its_unstable_mode_moves_most": "H", "hydrogen": [{"nearest_O_Å": 2.4, "its_metals": "In at 1.85 Å (4 O), In at 2.40 Å (4 O)", "Bader_charge_e": -0.43}], "atoms_within_3.5_Å_of_the_moving_H_xyz": "H 0.00 0.00 0.00; In 1.30 0.13 1.31; In -2.13 -0.25 1.07; O -2.01 1.30 -0.16; O 1.13 -1.98 0.85; O 0.02 1.72 1.93; In -0.54 2.77 -0.24; O 2.22 0.13 -1.88; In 1.94 -1.86 -1.20; O -0.73 0.51 -2.92; O -2.28 -2.21 0.51; O 2.87 1.34 0.62; Zn -0.51 -3.27 0.43; O 0.17 -3.08 -1.47; O 0.84 2.78 -1.84; In -2.61 1.00 -2.09", "imaginary_wavenumber_cm⁻¹": 182}, "end": {"hydrogen_is": "H on metal", "hydrogen": [{"nearest_O_Å": 2.294, "its_metals": "In at 1.90 Å (4 O), In at 2.08 Å (4 O), In at 2.10 Å (5 O)", "Bader_charge_e": -0.47}]}, "end_over_the_start_eV": {"r²SCAN": 0.48, "HSE06": 0.45, "DD-PBE0": 0.45, "HISS": 0.48, "HSE06, relaxed": 0.46}, "barrier_eV": {"r²SCAN": 1.07, "HSE06": 1.08, "DD-PBE0": 1.08, "HISS": 1.2, "HSE06, relaxed": 1.08}, "barrier's_range_across_methods": {"eV": 0.13, "percent_of_their_mean": 12}, "zero-point_change_eV": -0.06, "rates": {"100 °C": {"prefactor_THz": 490.0, "log10_of_the_rate_per_second": {"r²SCAN": 0.3, "HSE06": 0.1, "DD-PBE0": 0.1, "HISS": -1.5, "HSE06, relaxed": 0.0}, "range_in_decades": 1.8, "H's_rate_over_D's": 1.5}, "250 °C": {"prefactor_THz": 380.0, "log10_of_the_rate_per_second": {"r²SCAN": 4.3, "HSE06": 4.2, "DD-PBE0": 4.2, "HISS": 3.0, "HSE06, relaxed": 4.1}, "range_in_decades": 1.3, "H's_rate_over_D's": 1.3}, "400 °C": {"prefactor_THz": 340.0, "log10_of_the_rate_per_second": {"r²SCAN": 6.5, "HSE06": 6.4, "DD-PBE0": 6.4, "HISS": 5.6, "HSE06, relaxed": 6.4}, "range_in_decades": 1.0, "H's_rate_over_D's": 1.3}}}]}], "note_on_the_runs": "A run of rough relaxations has up to four, with the time of all and the steps of the longest.", "run_times": ["rough r²SCAN relaxations of a search, in our DFT code, 28 runs (151 atoms): 113 to 1,861 s each on 4 vCPUs (AMD EPYC, Intel Xeon).", "rough r²SCAN bands, with their saddles and descents, in our DFT code, 68 runs (151 atoms): 172 to 6,805 s each on 4 vCPUs (AMD EPYC, Intel Xeon).", "r²SCAN saddle search and single point, in our DFT code, 9 runs (151 atoms): 211 to 511 s each on 8 vCPUs (AMD EPYC, Intel Xeon).", "single points in HSE06, DD-PBE0, HISS, with the search for lower states, in our DFT code, 14 runs (151 atoms): 38 to 168 s each on one H100.", "HSE06 saddle search and single point, in our DFT code, 7 runs (151 atoms): 27 to 71 s each on one H100.", "r²SCAN relaxation and single point, in our DFT code, 7 runs (151 atoms): 188 to 490 s each on 8 vCPUs (AMD EPYC, Intel Xeon).", "HSE06 relaxation and single point, in our DFT code, 7 runs (151 atoms): 22 to 34 s each on one H100.", "the whole cell's rough r²SCAN force constants, by finite differences, in our DFT code, 11 runs (151 atoms): 141 to 179 s each on one H100.", "single points in r²SCAN, HSE06, DD-PBE0, HISS, with the search for lower states, in our DFT code, 2 runs (151 atoms): 38 s each on one H100."]}